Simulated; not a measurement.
{"formula": "KNaSeO3", "space_group": "P-3m1", "property": "relaxed structure and formation energy", "method": {"name": "r²SCAN", "program": "dft", "known_error": "On oxides and halides in our tests, it missed measured formation enthalpies by 0.07 eV per atom and volumes by 1% on average. Its competing phases and elements may have used any of our builds. Put on one zero, their energies agreed within 0.13 meV per atom in nine of ten, but about one magnetic run in fifty ended in another state."}, "notes": ["A learned potential took the relaxation's first steps, and DFT finished it. No distortion of lower symmetry was looked for, except any that an order of spins or orbitals brings, so the crystal may be unstable against one.", "The hull is built from a list of measured and predicted phases of these elements, in the same method. Most of those were relaxed by a learned potential and then loosely by DFT, which in a few left the potential's cell as it was.", "A label such as Na1 counts that element's sites, in the structure's order.", "The formation energy is relative to bcc K, bcc Na, trigonal Se and O₂ molecules.", "Our list of phases has no other structure of this formula, so none was compared.", "The gap in r²SCAN is typically 20 to 30% too narrow, by our tests."], "values": {"formation_energy_eV_per_atom": -1.598, "energy_above_hull_meV_per_atom": 0, "cohesive_energy_eV_per_atom": 3.76, "band_gap_eV": 4.7, "gap_is_direct": false, "least_direct_gap_eV": 4.91, "density_g_per_cm3": 3.33, "volume_Å3_per_atom": 15.71, "magnetic_order": "none", "dimensions_of_bonding": 3, "is_polar": false, "nearest_neighbours_Å": {"Se–O": 1.7, "Na–O": 2.38, "K–O": 2.93}, "neighbours": {"K": "9 O (3 at 2.93 and 6 at 2.95 Å) and 2 Se at 3.22 and 3.30 Å [3 more Se at 3.59 Å]", "Na1": "6 O at 2.38 Å [NaO₆ octahedron, angles 82 to 98°]", "Na2": "6 O at 2.48 Å [NaO₆ octahedron, angles 78 to 102°]", "Se": "3 O at 1.70 Å and 2 K at 3.22 and 3.30 Å", "O": "1 Se at 1.70 Å, 2 Na at 2.38 and 2.48 Å and 3 K (1 at 2.93 and 2 at 2.95 Å)"}, "shortest_distances_of_other_pairs_Å": {"Na–Na": 3.26, "K–Na": 3.47, "K–K": 3.83}, "lowest_mixture_of_other_formulas": [{"formula": "K3Na(SeO3)2", "space_group": "P-3m1", "share_of_atoms": 0.667, "formation_energy_eV_per_atom": -1.601, "structure_is_from": "Alexandria"}, {"formula": "Na2SeO3", "space_group": "P2_1/c", "share_of_atoms": 0.333, "formation_energy_eV_per_atom": -1.573, "structure_is_from": "the Materials Project"}], "energy_above_that_mixture_meV_per_atom": -6}, "structure": {"cell": {"a": 5.775, "c": 6.527}, "sites": [["K", "2d", "1/3", "2/3", 0.1446], ["Na", "1a", 0, 0, 0], ["Na", "1b", 0, 0, 0.5], ["Se", "2d", "1/3", "2/3", 0.6506], ["O", "6i", 0.18, 0.82, 0.7614]], "relaxed_in": "r²SCAN", "before_relaxation": {"source": "a calculated one, made by putting other elements into a structure from the Materials Project or the Crystallography Open Database and relaxing it with the learned potential PET-OMat", "space_group": "P-3m1", "cell": {"a": 5.902, "c": 6.621}, "sites": [["K", "2d", "1/3", "2/3", 0.1454], ["Na", "1a", 0, 0, 0], ["Na", "1b", 0, 0, 0.5], ["Se", "2d", "1/3", "2/3", 0.6517], ["O", "6i", 0.1804, 0.8196, 0.7613]]}}, "notes_on_the_results": {"notes": ["Through its 6 O, each Na shares faces with 2 Na, and corners with 6 Se. Through its 3 O, Se shares corners with 6 Na. That count leaves out K.", "The relaxed crystal is itself among the listed phases, one from our own calculations.", "No moments survive from a start with parallel spins.", "The band gap is indirect, from a point near k = (0.08, 0.08, 0.5) to K. The least direct gap lies at K. Here k is in the reciprocal axes of the conventional cell."]}, "run_times": {"relaxation_and_ground_state": ["The learned potential PET-MAD, first guess at the structure, which DFT may not use (12 atoms): 13 s on 4 vCPUs (Intel Xeon).", "r²SCAN single point, 2 runs (12 atoms): 9 s (288 k-points) and 12 s (4×4×4 k-mesh, spin-polarised) on 4 vCPUs (Intel Xeon).", "r²SCAN relaxation (12 atoms, 4×4×4 k-mesh, 5 steps): 14 s on 4 vCPUs (Intel Xeon).", "r²SCAN single point with band energies, 3 runs (12 atoms, 4×4×4 k-mesh): from 8 s (bands at 21 k-points) to 14 s (bands at 26 k-points) on 4 vCPUs (Intel Xeon), summing to 31 s.", "Together these used 5.3 vCPU-minutes."]}}